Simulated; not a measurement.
{"formula": "LaMn2Si3", "space_group": "Cmcm", "property": "magnetic ground state among collinear orders", "method": {"name": "r²SCAN", "program": "dft", "known_error": "On metals of V to Ni other than oxides and halides in our tests, it told rightly whether a magnet has a net moment or is an antiferromagnet in 82 of 96, made strong magnets' net moments 14% too large on average, and gave moments to 13 of 22 that have no magnetic order. Its competing phases and elements may have used any of our builds. Put on one zero, their energies agreed within 0.13 meV per atom in nine of ten, but about one magnetic run in fifty ended in another state."}, "notes": ["The moments are spins alone, and a site's is that within a sphere whose radius is about 0.4 of its atom's shortest bond.", "A label such as Si2 counts that element's sites, in the structure's order.", "Plain r²SCAN's moments in the antiferromagnetic metals that we tested were about right where the measured ones are large, but 1 to 2 μB too high where those are about 2 μB or less. Plain r²SCAN also gives moments, small or large, to many metals that have no magnetic order."], "caution": "Some of these results are doubtful; see the notes after them.", "structure": {"cell": {"a": 9.935, "b": 7.624, "c": 5.121}, "sites": [["La", "4c", 0, 0.1674, 0.25], ["Mn", "8e", 0.3038, 0, 0], ["Si", "4c", 0, 0.5797, 0.25], ["Si", "8g", 0.1949, 0.7761, 0.25]], "relaxed_in": "r²SCAN", "starting_structure": "a calculated one from the Alexandria database"}, "values": {"magnetic_order": "antiferromagnetic", "kind_of_order_is_decided_in_this_method": true, "net_moment_μB_per_formula_unit": 0.0, "site_moments_μB": {"Mn": [2.25, -2.25], "Si2": [0.09, -0.09]}, "list_of_orders": [{"order": "the ground state's order (spins opposed in none of the Mn–Mn pairs at 2.54 Å, all at 3.92 Å and none at 3.95 Å)", "energy_meV_per_magnetic_atom": -98}, {"order": "spins opposed in none of the Mn–Mn pairs at 2.54 Å, all at 3.92 Å and half at 3.95 Å", "energy_meV_per_magnetic_atom": -74}, {"order": "spins opposed in none of the Mn–Mn pairs at 2.54 Å, none at 3.92 Å and all at 3.95 Å", "energy_meV_per_magnetic_atom": -61}, {"order": "spins opposed in none of the Mn–Mn pairs at 2.54 Å, all at 3.92 Å and all at 3.95 Å", "energy_meV_per_magnetic_atom": -48}, {"order": "parallel spins", "energy_meV_per_magnetic_atom": 0}, {"order": "spins opposed in all of the Mn–Mn pairs at 2.54 Å, all at 3.92 Å and all at 3.95 Å", "energy_meV_per_magnetic_atom": 139}]}, "ground_state": {"method": "r²SCAN", "program": "dft", "energy_above_hull_meV_per_atom": 65}, "notes_on_the_results": {"notes": ["By their coarse meshes of k-points, the list's energies can be several meV off.", "Spins are parallel out to 2.56 Å, and opposed in all of the Mn–Mn pairs at 3.90 Å and in none at 3.96 Å. The spins form alternating (120) layers, 1.8 Å apart.", "This is the lowest state found from 23 collinear starts. The list's distances and energies, per Mn, are from rougher runs with fewer k-points, on the structure relaxed from parallel spins. With the two compared states relaxed and with the full k-points, this state lies 105 meV per Mn below parallel spins. The list leaves out further states, from −48 up."]}}